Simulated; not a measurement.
{"formula": "K7(P6O18)(NO3)·H2O", "space_group": "P1", "property": "relaxed structure and formation energy", "method": {"name": "r²SCAN", "program": "dft", "known_error": "On oxides and halides in our tests, it missed measured formation enthalpies by 0.07 eV per atom and volumes by 1% on average. Its competing phases and elements may have used any of our builds. Put on one zero, their energies agreed within 0.13 meV per atom in nine of ten, but about one magnetic run in fifty ended in another state."}, "notes": ["The hull is built from a list of measured and predicted phases of these elements, in the same method. Most of those were relaxed by a learned potential and then loosely by DFT, which in a few left the potential's cell as it was.", "A label such as K1 counts that element's sites, in the structure's order.", "Our list of phases has no other structure of this formula, so none was compared.", "The gap in r²SCAN is typically 20 to 30% too narrow, by our tests."], "values": {"formation_energy_eV_per_atom": -2.153, "energy_above_hull_meV_per_atom": 12, "cohesive_energy_eV_per_atom": 4.74, "band_gap_eV": 4.31, "gap_is_direct": false, "least_direct_gap_eV": 4.32, "density_g_per_cm3": 2.47, "volume_Å3_per_atom": 14.65, "magnetic_order": "none", "dimensions_of_bonding": 3, "is_polar": true, "nearest_neighbours_Å": {"H–O": 0.97, "N–O": 1.24, "P–O": 1.48, "K–O": 2.64}, "neighbours": {"K1 and K7": "8 O (7 at 2.72 to 2.96 and 1 at 3.35 to 3.40 Å) [more O from 3.77 Å]", "K2 and K5": "7 O at 2.69 to 3.11 Å [more O from 3.46 Å]", "K3": "7 O at 2.64 to 3.16 Å [2 more O at 3.61 to 3.66 Å]", "K4": "7 O (6 at 2.71 to 2.85 and 1 at 3.32 Å) [4 more O at 3.74 to 3.83 Å]", "K6": "10 O at 2.73 to 3.36 Å [2 more O at 3.99 to 4.02 Å]", "P1, P2, P3, P4, P5 and P6": "4 O at 1.48 to 1.63 Å", "N": "3 O (1 at 1.24, 1 at 1.25 and 1 at 1.26 Å)", "H1 and H2": "1 O at 0.97 to 0.98 Å, facing 1 O at 1.75 to 1.90 Å (O–H···O 165 to 175°)", "O1, O2, O4, O5, O12, O13, O15, O16 and O19": "1 P at 1.49 Å and 3 K at 2.73 to 3.06 Å", "O3, O7 and O11": "2 P at 1.62 Å (126 to 132° apart) and 1 K at 2.92 to 3.09 Å", "O6": "1 N at 1.24 Å and 3 K (1 at 2.83, 1 at 2.84 and 1 at 2.96 Å)", "O8": "1 N at 1.25 Å and 1 K at 2.72 Å", "O9, O10 and O14": "2 P at 1.61 to 1.63 Å (127 to 128° apart) and 2 K at 3.16 to 3.40 Å", "O17, O20 and O22": "1 P at 1.48 to 1.49 Å and 3 K (2 at 2.64 to 2.73 and 1 at 3.11 to 3.15 Å)", "O18": "2 H at 0.97 and 0.98 Å (106° apart) and 3 K (1 at 2.72, 1 at 2.87 and 1 at 3.16 Å)", "O21": "1 N at 1.26 Å and 2 K at 2.80 and 2.83 Å"}, "shortest_distances_of_other_pairs_Å": {"K–N": 3.18, "K–P": 3.43, "K–K": 3.85}, "lowest_mixture_of_other_formulas": [{"formula": "KPO3", "space_group": "P2_1/c", "share_of_atoms": 0.658, "formation_energy_eV_per_atom": -2.45, "structure_is_from": "the Materials Project"}, {"formula": "KH2PO4", "space_group": "Fdd2", "share_of_atoms": 0.21, "formation_energy_eV_per_atom": -1.964, "structure_is_from": "the Materials Project"}, {"formula": "KNO3", "space_group": "Pnma", "share_of_atoms": 0.132, "formation_energy_eV_per_atom": -1.059, "structure_is_from": "the Materials Project"}], "energy_above_that_mixture_meV_per_atom": 12}, "measured": ["Measured at an unlisted temperature: a = 6.543 Å, b = 9.700 Å, c = 9.749 Å, α = 75.88°, β = 72.77° and γ = 73.63° (European Journal of Solid State Inorganic Chemistry 29, 1161, 1992; COD 1007208). The relaxed volume is 0.3% smaller. In the measured cell, the relaxed fractional coordinates put every atom but H within 0.10 Å of its measured place, and every H within 0.42 Å. A measured place of H is often rough, above all where it was found with X-rays, which hardly see H and put it too near the atom that it is bonded to. One K atom's nearest N in the measured crystal lies at 3.09 Å, and in the relaxed one those two lie 3.18 Å apart. Either the calculation or the measurement may be at fault, since published coordinates are often much less sure than the cell.", "Measured: volume 14.69 Å³/atom (diffraction)."], "structure": {"cell": {"a": 6.528, "b": 9.693, "c": 9.736, "alpha": 75.78, "beta": 73.18, "gamma": 73.64}, "sites": [["K", "1a", 0, 0, 0], ["K", "1a", 0.0392, 0.605, 0.3833], ["K", "1a", 0.5325, 0.2915, 0.2764], ["K", "1a", 0.5677, 0.9016, 0.6722], ["K", "1a", 0.6001, 0.7415, 0.1142], ["K", "1a", 0.7806, 0.4559, 0.8372], ["K", "1a", 0.9422, 0.1798, 0.5723], ["P", "1a", 0.1019, 0.3104, 0.1317], ["P", "1a", 0.1059, 0.754, 0.744], ["P", "1a", 0.2102, 0.5918, 0.0165], ["P", "1a", 0.349, 0.3139, 0.651], ["P", "1a", 0.4636, 0.1523, 0.9228], ["P", "1a", 0.4681, 0.5939, 0.5358], ["N", "1a", 0.1107, 0.9456, 0.3624], ["H", "1a", 0.5111, 0.9724, 0.2898], ["H", "1a", 0.7475, 0.9447, 0.3117], ["O", "1a", 0.0385, 0.7038, 0.0924], ["O", "1a", 0.0936, 0.3362, 0.2779], ["O", "1a", 0.0982, 0.4627, 0.0163], ["O", "1a", 0.1258, 0.9073, 0.723], ["O", "1a", 0.134, 0.3806, 0.6115], ["O", "1a", 0.1745, 0.8724, 0.2633], ["O", "1a", 0.2235, 0.6891, 0.5945], ["O", "1a", 0.2382, 1.0031, 0.3915], ["O", "1a", 0.2734, 0.6533, 0.8442], ["O", "1a", 0.2939, 0.2504, 0.8229], ["O", "1a", 0.3473, 0.2165, 0.0721], ["O", "1a", 0.4222, 0.5304, 0.0616], ["O", "1a", 0.4473, 0.998, 0.9448], ["O", "1a", 0.4712, 0.439, 0.648], ["O", "1a", 0.4774, 0.5711, 0.3882], ["O", "1a", 0.5105, 0.2001, 0.5711], ["O", "1a", 0.6358, 0.6553, 0.5612], ["O", "1a", 0.6656, 0.9614, 0.2379], ["O", "1a", 0.6817, 0.1904, 0.8639], ["O", "1a", 0.8861, 0.7182, 0.8002], ["O", "1a", 0.9134, 0.9631, 0.435], ["O", "1a", 0.9356, 0.2458, 0.1094]], "relaxed_in": "r²SCAN", "before_relaxation": {"source": "a measured one from the Crystallography Open Database", "space_group": "P1", "cell": {"a": 6.543, "b": 9.7, "c": 9.749, "alpha": 75.88, "beta": 72.77, "gamma": 73.63}, "sites": [["K", "1a", 0, 0, 0], ["K", "1a", 0.0378, 0.6023, 0.3921], ["K", "1a", 0.5328, 0.2937, 0.2833], ["K", "1a", 0.5704, 0.8978, 0.6744], ["K", "1a", 0.6115, 0.7316, 0.1087], ["K", "1a", 0.7842, 0.4497, 0.8368], ["K", "1a", 0.9569, 0.1696, 0.5683], ["P", "1a", 0.1036, 0.3075, 0.1361], ["P", "1a", 0.1074, 0.7474, 0.7488], ["P", "1a", 0.2175, 0.5878, 0.0204], ["P", "1a", 0.3594, 0.3072, 0.6546], ["P", "1a", 0.463, 0.1492, 0.9265], ["P", "1a", 0.4697, 0.5881, 0.5403], ["N", "1a", 0.1081, 0.9407, 0.3661], ["H", "1a", 0.5242, 0.9997, 0.2568], ["H", "1a", 0.7542, 0.9177, 0.3028], ["O", "1a", 0.0513, 0.6962, 0.0983], ["O", "1a", 0.0892, 0.3319, 0.2826], ["O", "1a", 0.0977, 0.461, 0.025], ["O", "1a", 0.1283, 0.898, 0.7232], ["O", "1a", 0.1475, 0.3692, 0.6121], ["O", "1a", 0.1722, 0.8676, 0.266], ["O", "1a", 0.2254, 0.6838, 0.6004], ["O", "1a", 0.2369, 0.9989, 0.3915], ["O", "1a", 0.2736, 0.65, 0.8483], ["O", "1a", 0.2989, 0.2476, 0.8258], ["O", "1a", 0.3462, 0.2165, 0.0742], ["O", "1a", 0.4296, 0.5246, 0.0601], ["O", "1a", 0.4461, 0.9944, 0.9453], ["O", "1a", 0.4715, 0.4348, 0.6519], ["O", "1a", 0.4738, 0.5672, 0.3933], ["O", "1a", 0.5255, 0.1917, 0.5772], ["O", "1a", 0.637, 0.6504, 0.5643], ["O", "1a", 0.6547, 0.9621, 0.2385], ["O", "1a", 0.6817, 0.1831, 0.8653], ["O", "1a", 0.8893, 0.7106, 0.8029], ["O", "1a", 0.9065, 0.9552, 0.4384], ["O", "1a", 0.9381, 0.2464, 0.1127]]}}, "notes_on_the_results": {"notes": ["DFT reaches this structure both by itself and after a learned potential has taken the relaxation's first steps. No distortion of lower symmetry was looked for, except any that an order of spins or orbitals brings, so the crystal may be unstable against one.", "Through its 4 O, each P shares corners with 2 P (P–O–P 126 to 132°). Through its 3 O, N shares no corner. That count leaves out K.", "The formation energy is relative to bcc K, black P (measured enthalpies usually start from red P or else from white P, which lies higher), N₂ molecules, H₂ molecules and O₂ molecules.", "The relaxed crystal is itself among the listed phases, one from the Materials Project, and the Materials Project or the COD lists a sample in its space group.", "No moments survive from a start with parallel spins.", "The band gap is indirect, from the zone-boundary point k = (0.5, 0.5, 0.5) to the zone-boundary point k = (0, 0.5, 0). The least direct gap lies at the zone-boundary point k = (0.5, 0.5, 0.5). Here k is in the reciprocal axes of the conventional cell."]}, "run_times": {"relaxation_and_ground_state": ["The learned potential PET-MAD, first guess at the structure, which DFT may not use (38 atoms): 20 s on 4 vCPUs (AMD EPYC).", "r²SCAN single point, 3 runs (38 atoms): from 17 s (18 k-points, spin-polarised) to 51 s (90 k-points) on 16 vCPUs (AMD EPYC), summing to 92 s.", "r²SCAN relaxation, 2 runs (38 atoms): 18 s (12 k-points, 9 steps) and 30 s (18 k-points, 7 steps) on 16 vCPUs (AMD EPYC).", "r²SCAN single point with band energies, 2 runs (38 atoms, 18 k-points): 40 s (bands at 95 k-points) and 49 s (bands at 54 k-points) on 16 vCPUs (AMD EPYC).", "Together these used 62 vCPU-minutes."]}}